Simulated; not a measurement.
{"material": "amorphous La₀.₈Ti₀.₂O₁.₃₇N₀.₁₅ on 4H-SiC", "family": "amorphous insulators on GaN and silicon carbide", "design": {"channel": "4H-SiC", "host": "La", "guest": "Ti", "share": 0.2, "nitrogen": 0.1}, "what": "one cell of amorphous La₀.₈Ti₀.₂O₁.₃₇N₀.₁₅", "formula": "La32Ti8N6O55", "method": "Quenched from the melt with the learned potential PET-MAD, which also gave the vibrations, and relaxed with its cell in r²SCAN (our DFT code). The gap with vibrations is from one snapshot, so its difference from the gap at rest is noisy. A gap is at Γ. It passes over one filled level for every 20 anions, and up to as many empty ones that are spread over fewer than ten atoms. The optical permittivity is from r²SCAN in VASP.", "check_against_measurements": {"summary": "Barriers for holes were compared with 18 photoemission values from three groups, mostly of simple oxides on GaN. A change of insulator within one group's values was 0.63 eV off, against 1.03 eV for predicting no change, but among the metal oxides alone it was hardly better than predicting no change. Barriers for electrons failed the same check (1.6 eV off, no better than no change), and oxynitrides, the interface's own dipole and the other properties are unchecked.", "properties": {"barrier for holes": {"bar": "missed, with an error in a change of 0.63 eV, where 0.5 was allowed and predicting no change gives 1.03", "least_change_taken_as_resolved": "0.65 eV"}}, "failed": {"barrier for electrons": "an error in a change of 1.63 eV, against a bar of 0.50 and 1.60 for predicting no change"}}, "known_limit": "Against 12 measured cases on GaN and SiC, ten of this method's conduction edges were within about 0.8 eV, as often high as low. MgO's was about 3 eV too low, and that of an oxide of Al and Ti 1.5 eV too high. So a change in the barrier for electrons between insulators was no better than predicting none.", "caveats": ["By our own rule, a cell is partly crystallised if its cations' strongest Bragg peak is over half a perfect crystal's. Glassy ones have 0.15 to 0.4 of it, and some lie between.", "The hybrid's gaps of these glasses can miss those of real films by about 2 eV either way. Silica's is 9.9 eV against a measured 8.9 (Afanas'ev and Stesmans, 2000), and MgO's barriers on GaN are 2.3 eV for holes and 0.1 for electrons, against a measured 1.2 and 2.8 (Supardan and colleagues, 2019)."], "quench_ps": 14.1, "partly_crystallised": false, "density_g_cm3": 5.579, "optical_permittivity_zz": 4.436, "gap_ev": {"r2scan": 3.078, "hse06": 3.866, "dielectric_dependent_pbe0": 4.416, "dielectric_dependent_pbe0_with_vibrations": 4.419}, "cations": {"La": {"anions_around": 6.312, "median_bond_angstrom": 2.491}, "Ti": {"anions_around": 4.625, "median_bond_angstrom": 1.88}}, "largest_force_left_ev_angstrom": 0.047, "structure_from_learned_potential": {"lattice_angstrom": [[11.936, 0.0, 0.0], [0.0, 11.936, 0.0], [0.0, 0.0, 11.936]], "sites_fractional": [["O", 0.982, 0.9019, 0.9421], ["La", 0.0757, 0.9574, 0.7037], ["La", 0.3169, 0.8896, 0.894], ["O", 0.9087, 0.8616, 0.639], ["La", 0.827, 0.707, 0.2661], ["O", 0.9962, 0.3059, 0.6929], ["O", 0.0424, 0.7723, 0.1268], ["La", 0.9918, 0.3919, 0.0254], ["O", 0.2394, 0.088, 0.3227], ["O", 0.6068, 0.2635, 0.4421], ["La", 0.2284, 0.6847, 0.2036], ["O", 0.4025, 0.7804, 0.2966], ["O", 0.5262, 0.4324, 0.3275], ["O", 0.6421, 0.6675, 0.1613], ["Ti", 0.9545, 0.8903, 0.0939], ["La", 0.2759, 0.4654, 0.0085], ["O", 0.1818, 0.0974, 0.7958], ["O", 0.4658, 0.0341, 0.3625], ["La", 0.6887, 0.6126, 0.5662], ["O", 0.2679, 0.6734, 0.9959], ["N", 0.8859, 0.6572, 0.8709], ["La", 0.5566, 0.0792, 0.7428], ["N", 0.1863, 0.6471, 0.5432], ["Ti", 0.7306, 0.1784, 0.4954], ["N", 0.1213, 0.5062, 0.8418], ["O", 0.1038, 0.4358, 0.3947], ["O", 0.7456, 0.246, 0.7397], ["O", 0.1939, 0.8398, 0.3196], ["O", 0.879, 0.5803, 0.5943], ["O", 0.8996, 0.5437, 0.1497], ["La", 0.4866, 0.674, 0.9992], ["La", 0.6212, 0.9354, 0.0415], ["La", 0.7991, 0.8335, 0.8186], ["O", 0.3656, 0.3682, 0.8575], ["O", 0.4432, 0.0231, 0.882], ["O", 0.9852, 0.3443, 0.2273], ["O", 0.0289, 0.1748, 0.3699], ["La", 0.448, 0.3662, 0.5319], ["O", 0.8275, 0.4075, 0.9187], ["La", 0.2584, 0.6105, 0.7272], ["Ti", 0.6889, 0.3877, 0.3573], ["O", 0.2503, 0.0245, 0.0363], ["O", 0.5882, 0.4619, 0.6274], ["O", 0.9945, 0.6281, 0.342], ["La", 0.0797, 0.099, 0.9696], ["La", 0.3508, 0.0712, 0.5072], ["N", 0.4286, 0.9166, 0.6262], ["Ti", 0.2205, 0.5094, 0.4747], ["La", 0.5757, 0.1571, 0.2596], ["La", 0.998, 0.712, 0.5186], ["O", 0.4269, 0.2038, 0.6333], ["La", 0.8739, 0.1778, 0.2273], ["La", 0.7598, 0.9092, 0.5044], ["O", 0.1646, 0.2828, 0.9791], ["La", 0.3834, 0.1776, 0.9843], ["O", 0.7202, 0.5344, 0.3778], ["O", 0.7491, 0.0918, 0.3746], ["La", 0.7555, 0.5859, 0.0063], ["Ti", 0.8844, 0.1965, 0.7088], ["O", 0.1612, 0.7965, 0.7814], ["N", 0.2663, 0.4372, 0.6056], ["O", 0.699, 0.0074, 0.8775], ["O", 0.3981, 0.5558, 0.1598], ["La", 0.0696, 0.7026, 0.9352], ["La", 0.9891, 0.3147, 0.4885], ["O", 0.7148, 0.321, 0.2288], ["O", 0.6911, 0.7533, 0.4147], ["La", 0.7566, 0.1884, 0.9464], ["O", 0.9289, 0.2108, 0.0398], ["La", 0.0707, 0.978, 0.3638], ["La", 0.5386, 0.6524, 0.3157], ["Ti", 0.3877, 0.436, 0.2644], ["La", 0.3491, 0.9576, 0.211], ["La", 0.9261, 0.4962, 0.7646], ["La", 0.3123, 0.7918, 0.4754], ["O", 0.9133, 0.85, 0.3939], ["O", 0.657, 0.7665, 0.9393], ["O", 0.3281, 0.5584, 0.3672], ["O", 0.1755, 0.9528, 0.5365], ["La", 0.1818, 0.2597, 0.262], ["O", 0.8823, 0.1436, 0.5654], ["O", 0.5634, 0.2211, 0.9032], ["La", 0.5629, 0.3876, 0.8104], ["O", 0.812, 0.8535, 0.1245], ["N", 0.1373, 0.5061, 0.1574], ["O", 0.3197, 0.3366, 0.3741], ["O", 0.5836, 0.5174, 0.9366], ["La", 0.2019, 0.3093, 0.7637], ["O", 0.8073, 0.3214, 0.4435], ["O", 0.93, 0.0984, 0.8112], ["O", 0.0014, 0.0194, 0.1653], ["O", 0.6672, 0.0716, 0.5808], ["Ti", 0.018, 0.5005, 0.2532], ["O", 0.4736, 0.6896, 0.5572], ["O", 0.4233, 0.7319, 0.7991], ["Ti", 0.5003, 0.79, 0.6717], ["O", 0.4756, 0.082, 0.1218], ["O", 0.4376, 0.8516, 0.053], ["O", 0.6607, 0.8003, 0.6657], ["O", 0.3546, 0.3308, 0.152], ["O", 0.715, 0.1023, 0.1217]]}, "structure_after_r2scan": {"lattice_angstrom": [[11.698, 0.367, 0.116], [0.367, 12.328, -0.115], [0.116, -0.115, 11.968]], "sites_fractional": [["O", 0.9787, 0.9122, 0.9364], ["La", 0.0652, 0.9412, 0.7124], ["La", 0.3313, 0.8956, 0.8597], ["O", 0.9038, 0.8543, 0.6303], ["La", 0.8321, 0.7233, 0.2497], ["O", 0.0125, 0.312, 0.683], ["O", 0.0331, 0.7825, 0.1191], ["La", 0.0003, 0.3941, 0.0263], ["O", 0.2492, 0.0837, 0.3538], ["O", 0.6047, 0.2458, 0.4456], ["La", 0.2128, 0.6859, 0.2079], ["O", 0.3962, 0.7706, 0.2886], ["O", 0.5065, 0.4213, 0.3396], ["O", 0.64, 0.6722, 0.1558], ["Ti", 0.9444, 0.9019, 0.0859], ["La", 0.2857, 0.4684, 0.0048], ["O", 0.1918, 0.0352, 0.8226], ["O", 0.4807, 0.0083, 0.3724], ["La", 0.6813, 0.5955, 0.555], ["O", 0.267, 0.6624, 0.0039], ["N", 0.8925, 0.6658, 0.8648], ["La", 0.5522, 0.0867, 0.7479], ["N", 0.1762, 0.652, 0.5507], ["Ti", 0.744, 0.167, 0.498], ["N", 0.1307, 0.5115, 0.8466], ["O", 0.0643, 0.4792, 0.4238], ["O", 0.7606, 0.2628, 0.7447], ["O", 0.1851, 0.8499, 0.3182], ["O", 0.8711, 0.5741, 0.5904], ["O", 0.905, 0.5444, 0.147], ["La", 0.4795, 0.6814, 0.0093], ["La", 0.6115, 0.9393, 0.0284], ["La", 0.7928, 0.8243, 0.8073], ["O", 0.3769, 0.4043, 0.8344], ["O", 0.4511, 0.0334, 0.8975], ["O", 0.9958, 0.3494, 0.2418], ["O", 0.0291, 0.1715, 0.3605], ["La", 0.4367, 0.3538, 0.5303], ["O", 0.8474, 0.4306, 0.9119], ["La", 0.2724, 0.603, 0.7287], ["Ti", 0.6729, 0.3697, 0.3603], ["O", 0.2394, 0.1003, 0.1047], ["O", 0.5716, 0.4535, 0.6219], ["O", 0.0163, 0.6507, 0.312], ["La", 0.0884, 0.1013, 0.9771], ["La", 0.3514, 0.0518, 0.5191], ["N", 0.4364, 0.9199, 0.6631], ["Ti", 0.2081, 0.5154, 0.4763], ["La", 0.5892, 0.1299, 0.2713], ["La", 0.9839, 0.6983, 0.5054], ["O", 0.3898, 0.2019, 0.6391], ["La", 0.8769, 0.1889, 0.2257], ["La", 0.7444, 0.8959, 0.5003], ["O", 0.1808, 0.2828, 0.9543], ["La", 0.3921, 0.1847, 0.0052], ["O", 0.7043, 0.5106, 0.3768], ["O", 0.7675, 0.0796, 0.378], ["La", 0.7606, 0.5958, 0.9983], ["Ti", 0.9022, 0.2108, 0.7074], ["O", 0.1693, 0.7899, 0.7847], ["N", 0.2606, 0.4425, 0.603], ["O", 0.7009, 0.0068, 0.8668], ["O", 0.4009, 0.5493, 0.164], ["La", 0.0743, 0.7063, 0.933], ["La", 0.9909, 0.3189, 0.474], ["O", 0.6988, 0.3044, 0.23], ["O", 0.6997, 0.7345, 0.4067], ["La", 0.7638, 0.1722, 0.9419], ["O", 0.933, 0.2221, 0.0399], ["La", 0.0564, 0.9815, 0.3782], ["La", 0.5364, 0.6375, 0.3079], ["Ti", 0.3697, 0.4378, 0.2669], ["La", 0.35, 0.9542, 0.2211], ["La", 0.9441, 0.5055, 0.7596], ["La", 0.297, 0.7794, 0.4712], ["O", 0.9039, 0.8524, 0.3875], ["O", 0.6481, 0.7722, 0.9319], ["O", 0.3115, 0.5702, 0.3684], ["O", 0.1734, 0.9448, 0.5436], ["La", 0.1935, 0.234, 0.2523], ["O", 0.8963, 0.1493, 0.5676], ["O", 0.5678, 0.2279, 0.898], ["La", 0.5814, 0.3965, 0.8105], ["O", 0.8009, 0.8597, 0.1147], ["N", 0.1475, 0.4982, 0.1637], ["O", 0.2857, 0.3577, 0.3742], ["O", 0.5894, 0.5311, 0.9329], ["La", 0.2201, 0.3195, 0.7568], ["O", 0.8043, 0.3048, 0.4345], ["O", 0.9453, 0.1147, 0.8109], ["O", 0.994, 0.0208, 0.1615], ["O", 0.6768, 0.0707, 0.5875], ["Ti", 0.0221, 0.5048, 0.2549], ["O", 0.4689, 0.6979, 0.5493], ["O", 0.4295, 0.7229, 0.793], ["Ti", 0.5041, 0.7828, 0.6709], ["O", 0.4792, 0.073, 0.1353], ["O", 0.4194, 0.8609, 0.0444], ["O", 0.6645, 0.7795, 0.6564], ["O", 0.358, 0.329, 0.1557], ["O", 0.7229, 0.0971, 0.1136]]}, "run_times": ["r²SCAN and HSE06 on the channel's crystal in our DFT code (8 atoms): 8 s on 16 vCPUs (Intel Xeon).", "melt, quench and vibrations of the glass with PET-MAD, 6 runs (101 atoms): 1,390 to 2,125 s each on 4 vCPUs (AMD EPYC).", "r²SCAN relaxation of the glass in our DFT code, 6 runs (101 atoms): 418 to 1,112 s each on 16 vCPUs (AMD EPYC, Intel Xeon).", "levels of the glass in our DFT code, once with HSE06 and twice with dielectric-dependent PBE0, 6 runs (101 atoms): 565 to 717 s each on 16 vCPUs (Intel Xeon).", "melt and quench of the insulator on the channel with PET-MAD, 10 runs (268 atoms): 666 to 2,121 s each on 16 vCPUs (AMD EPYC, Intel Xeon).", "r²SCAN relaxation of the stack in our DFT code, 10 runs (364 atoms): 307 to 1,078 s each on 16 vCPUs (Intel Xeon)."]}